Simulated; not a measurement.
{"formula": "Er2Cu(SO4)2(TeO3)2", "space_group": "P-1", "property": "magnetic ordering temperature, exchange couplings and magnons", "method": {"name": "r²SCAN+U (U = 3 eV on Cu) fit to collinear orders' energies, with a classical Monte Carlo", "program": "Our DFT code and UppASD 6.0.2", "known_error": "Our tests had too few crystals with such spins to give its error."}, "notes": ["The couplings are from the energies of collinear orders, with the relaxed crystal held. 14 runs were made, in cells of up to 42 atoms. The k-meshes have 18 to 27 points.", "The magnons are from linear spin-wave theory without anisotropy.", "Without a U, this fit gave KCuF₃ five times its measured temperature, so with spins on Cu its temperatures may be far too high.", "The Curie–Weiss temperature is much rougher than an ordering temperature, and can have the wrong sign where couplings compete.", "A coupling's neighbours are the number of such pairs that an atom of its first site has, on average.", "With the same couplings, quantum spins S would have mean-field and Curie–Weiss temperatures (S + 1)/S times as large as these classical ones.", "With a U the couplings and magnons may still be too strong. Classical spins order too low, which can hide that in the temperature.", "The values leave out spin–orbit coupling.", "The remaining notes are on the crystal's structure and ground state.", "Er is calculated as trivalent, with its 4f electrons held in the core, so their moment and levels are left out. Its PAW file is pslibrary's, regenerated with an added f projector that was set by agreement with VASP.", "VASP's runs for spin–orbit coupling didn't start from the ground state's filling of the orbitals, and with a U they may have ended in others.", "In our tests on ten oxides and oxychlorides of divalent Cu, the gap in r²SCAN with a U missed measured ones by 0.4 eV on average, and was from 1.0 too narrow to 0.4 too wide.", "The ground state's values with spin–orbit coupling are our DFT code's without it, plus the changes that VASP finds in r²SCAN+U, since our DFT code can't add it with our PAW files that hold 4f electrons in the core.", "r²SCAN+U can choose the wrong magnetic order, or give one to a crystal that really has none."], "caution": "Some of these results are doubtful; see the notes after them.", "structure": {"cell": {"a": 5.145, "b": 7.788, "c": 8.062, "alpha": 62.61, "beta": 73.98, "gamma": 85.14}, "sites": [["Er", "2i", 0.0672, 0.2509, 0.5206], ["Cu", "1a", 0, 0, 0], ["Te", "2i", 0.492, 0.7261, 0.1554], ["S", "2i", 0.2566, 0.7475, 0.749], ["O", "2i", 0.1419, 0.7454, 0.937], ["O", "2i", 0.1446, 0.585, 0.7379], ["O", "2i", 0.1767, 0.9231, 0.5914], ["O", "2i", 0.2509, 0.9272, 0.1598], ["O", "2i", 0.2502, 0.5583, 0.3907], ["O", "2i", 0.2724, 0.1882, 0.7521], ["O", "2i", 0.4466, 0.2611, 0.2883]], "relaxed_in": "r²SCAN+U (U = 3 eV on Cu)", "starting_structure": "a measured one from the Crystallography Open Database"}, "values": {"neel_temperature_without_4f_moments_K": null, "mean_field_temperature_without_4f_moments_K": 6.6, "curie_weiss_temperature_without_4f_moments_K": -6.5, "model_keeps_the_order": true, "magnon_bandwidth_meV": 3.4, "fastest_magnon_speed_km_per_s": 2.6, "slowest_magnon_speed_km_per_s": 0.09, "mean_spins_with_what_they_induce_μB": {"Cu": 1.0}, "chief_couplings": [{"pair": "Cu–Cu", "distance_Å": 5.15, "neighbours": 2, "spins": "opposed", "J_meV": -0.84}, {"pair": "Cu–Cu", "distance_Å": 7.79, "neighbours": 2, "spins": "opposed", "J_meV": 0.0}, {"pair": "Cu–Cu", "distance_Å": 8.06, "neighbours": 2, "spins": "opposed", "J_meV": 0.0}, {"pair": "Cu–Cu", "distance_Å": 8.24, "neighbours": 2, "spins": "parallel", "J_meV": 0.0}, {"pair": "Cu–Cu", "distance_Å": 8.28, "neighbours": 2, "spins": "parallel", "J_meV": 0.0}, {"pair": "Cu–Cu", "distance_Å": 8.85, "neighbours": 2, "spins": "opposed", "J_meV": 0.0}, {"pair": "Cu–Cu", "distance_Å": 8.96, "neighbours": 2, "spins": "parallel", "J_meV": 0.0}]}, "ground_state": {"method": "r²SCAN+U", "program": "our DFT code", "energy_above_hull_meV_per_atom": 0, "magnetic_order_without_4f_moments": "antiferromagnetic"}, "notes_on_the_results": {"notes": ["They are fitted to E = −Σ J e·e over pairs of unit vectors, so a positive J favours parallel spins. There are 7 couplings, out to 9.0 Å, which take in those of longer bonds. They have as many terms as there are energies, so nothing tests the fit. The 4f spins of Er are left out, since those electrons are held in the core. So these results are for the other spins alone. In the real crystal the 4f spins couple to those, which can change the order, its temperature and its magnons, most where the other spins' own couplings are weak.", "All of one atom's couplings add up to: Cu +1.70 meV. In such a sum each counts as positive where it favours this order. In the model, parallel spins lie 1.7 meV per spin above this order, with the structure held.", "In the model this order is stable against every small turn, so no spiral, canting or other order lies lower.", "In a classical Monte Carlo (UppASD) it orders at 0.76 K, against 6.6 K in mean field. Its couplings of over a twentieth of the strongest join the spins only into chains. The Monte Carlo's figure then rests on what little holds the order together, and on the shape of the sample that was simulated, so it isn't given as a value. Whether and where the real crystal orders would also depend on quantum fluctuations and on the anisotropy, which is left out."]}, "run_times": {"this_property": ["Our DFT code, r²SCAN+U single point, 14 runs (42 atoms, spin-polarised): from 22 s to 31 s (both of those: 3×3×3 k-mesh) on 16 vCPUs (AMD EPYC), summing to 6.2 min.", "UppASD, classical Heisenberg Monte Carlo temperature scan with the model's ground state and spin waves (2 spins and 14 couplings per cell, supercells of some thousands of spins): 18 s on 16 vCPUs (Intel Xeon).", "Together these used 1.7 vCPU-hours."]}}